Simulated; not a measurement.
{"formula": "SiC", "crystal": "4H-SiC", "space_group": "P6_3mc", "property": "how much a point defect lowers the lattice thermal conductivity", "of": {"defect": "In on C's site", "site": "2b (0.3333, 0.6667, 0.4381)", "charge": 1, "unpaired_electrons": 2, "guest's_distance_from_that_site_in_r²SCAN_Å": 0.07, "masses_amu": {"In": 114.8, "C": 12.0}, "1e20_per_cm3_as_percent_of_the_atoms": 0.1}, "series": ["Defects on C's site in 4H-SiC, at a charge of +1, as scatterers of heat", "In on C's site in 4H-SiC, at each charge, as a scatterer of heat", "In on C's site in different crystals, at a charge of +1, as a scatterer of heat"], "method": {"programs": "VASP 6.6.1 for the forces, phono3py 4.13 for three-phonon scattering and the Boltzmann equation, FourPhonon 1.3 for four-phonon scattering, and our own scripts for the sum over the three lowest branches, isotope scattering (by Tamura's formula), relaxations, force constants and T-matrix", "steps": ["The defect's spin and starting structure were taken from a separate search of ours in VASP, among several structures. By that search's energies in r²SCAN, set against HSE06's band edges, this is its stable charge for Fermi levels from 1.16 to 1.78 eV above the valence-band top, in a gap of 3.14 eV.", "It was relaxed in r²SCAN in supercells of 72 and 256 sites, and from r²SCAN's structure in HSE06 and in PBEsol in 72, each at that method's own lattice constants, in a uniform background charge, with its spin held. Since one k-point can distort a defect in the small supercell, r²SCAN relaxed it there with 3 symmetric ones, and the force that one alone then leaves was taken out of the other two methods' relaxations. Its distances and stretching constants are given for the large supercell in r²SCAN, and for the small one in the other two. ", "In each of those, force constants were calculated for the guest and its first neighbours, and for any far-moved or spin-bearing atoms and their neighbours, by moves of ±0.02 Å, with symmetry used for equivalent atoms. HSE06 and PBEsol take the change from the small supercell to the large one from r²SCAN. Further out, to about 8 Å, the change in the force constants comes from the defect's strain and the pure crystal's third-order constants.", "Each phonon's rate of scattering is the T-matrix's, which holds to all orders for one defect in an endless crystal (after Mingo and others, 2010). It's averaged over the defect's orientations, multiplied by the concentration, and added to the phonon's other rates. A rate that is given for a frequency is a weighted mean over the phonons within about 12% of it, each scaled to it as the fourth power (or within about 20% and as the square, for the pure crystal's). So near a sharp resonance it can be far from the rate at that very frequency. Mass and bonds interfere, so their separate parts don't add up to the whole. A resonance here is a frequency at which one scattering channel's phase shift rises through an odd multiple of π/2, where that channel scatters as strongly as it can. It may be sharp or very broad, and is counted only if the shift goes on by at least 0.1π before it falls back. The shifts are found with the crystal's spectrum smoothed over about 0.2% of its highest frequency, so a resonance that needs a sharper feature of that spectrum, such as a flat band's edge, isn't counted. In 200 tests on coarser grids of frequencies and wavevectors, 96% gave the same result within 3%. In the others the lowest resonance moved by up to 60%, or was found on only one grid.", "The pure crystal was relaxed in each method, at 0 K and with no thermal expansion. HSE06's was relaxed in r²SCAN with the hybrid's change in the forces and stress added, as found in a supercell of 72 atoms.", "Its harmonic force constants come from moving each atom by ±0.02 Å, in r²SCAN in a supercell of 256 atoms. HSE06's and PBEsol's are those, plus the method's own difference from r²SCAN in 72 atoms. Each supercell has one k-point, away from Γ, and a cutoff of 420 eV. The dipoles' long-range part has VASP's Born charges in PBEsol, and the electronic permittivity in r²SCAN from our DFT code. It's multiplied by 1.02 in HSE06 and 0.92 in PBEsol, as fitted to their distant force constants.", "Its third- and fourth-order constants were fitted to the forces in small, randomly shaken supercells, in r²SCAN and in PBEsol. HSE06 has no fit of its own. It takes r²SCAN's, with the third order multiplied by 1.03, the ratio of the two methods' cubic forces in one shaken supercell.", "The conductivity is the lattice's alone, with three-phonon, four-phonon and natural isotope scattering, and is a mean over directions unless one is named. Relaxation times were summed over a mesh of 3,703 wavevectors, except in the three lowest branches, which our own script summed over 6,000 distinct ones that crowd towards Γ. There the three- and four-phonon rates are interpolated, with the three-phonon ones near Γ calculated on meshes two and four times as fine. For longer waves than were calculated, both are taken to fall as the square of the frequency. What the full solution of the Boltzmann equation adds to the relaxation times' result was taken from a mesh of 1,125 wavevectors, and the tunnelling between branches was added."], "known_error": "This method missed our pass mark against measurements at 300 K. For 11 impurities that give few free carriers, r²SCAN's added thermal resistivity is typically off by a factor of 1.6, either way, where the mark was 1.5. The worst three are off by 2.5 to 3, and the conductivity itself typically by 22%. Of 21 pairs of their samples that differ clearly, 15 are in the right order. A twelfth impurity gave no result. It's much worse for dopants that give free carriers. For five in Si, 3C-SiC and GaN, the measured added resistivity is typically four times r²SCAN's, and can be far more, probably because the carriers' own scattering is left out. So these values aren't those of a crystal with that many free carriers. The change in the force constants is cut off beyond the nearest atoms, in every method alike. Against r²SCAN's own forces for a frozen sound wave, on ten dopants, that put the bonds' part of the scattering off by about 10% in the middle of the acoustic band, and by a typical factor of 1.5 (2.7 at worst) at the lowest frequencies tested, either way. Against published calculations of 12 defects, r²SCAN's added resistivity is within 40% for nine. For three shallow dopants it's about two to four times smaller than theirs, which we haven't explained."}, "results": {"r²SCAN": {"mean_conductivity_at_300_K_without_free_carriers_W_per_m_K": {"pure": 412, "1e17 per cm³": 408, "1e18 per cm³": 379, "1e19 per cm³": 271, "1e20 per cm³": 110, "1e21 per cm³": 31.6}, "defects_per_cm3_that_lower_it_by": {"a tenth": 1.4e+18, "half": 2.4e+19}, "with_1e20_defects_per_cm3": {"fall_at_300_K_percent": 73, "added_thermal_resistivity_at_300_K_m_K_per_kW": 6.7, "conductivity_at_300_K_with_part_of_the_scattering_W_per_m_K": {"the change of mass alone": 148, "the change of the bonds alone": 164}, "other_conductivities_W_per_m_K": {"across c, at 300 K": {"pure": 438, "with_defects": 112}, "along c, at 300 K": {"pure": 360, "with_defects": 106}, "at 200 K": {"pure": 898, "with_defects": 157}, "at 400 K": {"pure": 260, "with_defects": 89.4}, "at 600 K": {"pure": 150, "with_defects": 67.6}, "with boundaries that limit free paths to 20 nm, at 300 K": {"pure": 32.1, "with_defects": 22.0}, "with boundaries that limit free paths to 100 nm, at 300 K": {"pure": 93.8, "with_defects": 41.4}, "with boundaries that limit free paths to 1000 nm, at 300 K": {"pure": 233, "with_defects": 61.4}}, "below_which_half_of_the_heat_is_carried_by_relaxation_times_at_300_K": {"frequency_THz": {"pure": 5.1}, "free_path_nm": {"pure": 700}}, "mean_scattering_rates_of_phonons_at_300_K_per_ns": {"2 THz": {"by_the_defects": 3.8, "by_their_mass_alone": 1.2, "by_their_bonds_alone": 0.73, "in_the_pure_crystal": 1.9}, "3 THz": {"by_the_defects": 550, "by_their_mass_alone": 9.6, "by_their_bonds_alone": 4.2, "in_the_pure_crystal": 6.6}, "4 THz": {"by_the_defects": 190, "by_their_mass_alone": 67, "by_their_bonds_alone": 17, "in_the_pure_crystal": 6.6}, "6 THz": {"by_the_defects": 160, "by_their_mass_alone": 330, "by_their_bonds_alone": 320, "in_the_pure_crystal": 22}, "8 THz": {"by_the_defects": 210, "by_their_mass_alone": 81, "by_their_bonds_alone": 230, "in_the_pure_crystal": 30}, "12 THz": {"by_the_defects": 150, "by_their_mass_alone": 75, "by_their_bonds_alone": 140, "in_the_pure_crystal": 100}}}, "lowest_resonance": {"frequency_THz": 3.1}, "the_guest's_neighbours": [{"to": "1 Si", "distance_Å": 2.28, "stretching_constant_eV_per_Å2": 16.9}, {"to": "3 Si", "distance_Å": 2.33, "stretching_constant_eV_per_Å2": 12.2}], "C's_neighbours_in_the_pure_crystal": [{"to": "3 Si", "distance_Å": 1.88, "stretching_constant_eV_per_Å2": 10.3}, {"to": "1 Si", "distance_Å": 1.89, "stretching_constant_eV_per_Å2": 9.6}], "principal_stiffnesses_against_moving_that_atom_alone_eV_per_Å2": {"In": [16.7, 16.7, 24.4], "C in the pure crystal": [25.0, 25.5, 25.5]}}, "HSE06": {"mean_conductivity_at_300_K_without_free_carriers_W_per_m_K": {"pure": 454, "1e17 per cm³": 449, "1e18 per cm³": 418, "1e19 per cm³": 296, "1e20 per cm³": 117, "1e21 per cm³": 33.3}, "defects_per_cm3_that_lower_it_by": {"a tenth": 1.4e+18, "half": 2.3e+19}, "with_1e20_defects_per_cm3": {"fall_at_300_K_percent": 74, "added_thermal_resistivity_at_300_K_m_K_per_kW": 6.3, "conductivity_at_300_K_with_part_of_the_scattering_W_per_m_K": {"the change of mass alone": 155, "the change of the bonds alone": 178}, "other_conductivities_W_per_m_K": {"across c, at 300 K": {"pure": 482, "with_defects": 120}, "along c, at 300 K": {"pure": 396, "with_defects": 112}, "at 200 K": {"pure": 973, "with_defects": 164}, "at 400 K": {"pure": 287, "with_defects": 96.0}, "at 600 K": {"pure": 165, "with_defects": 73.2}, "with boundaries that limit free paths to 20 nm, at 300 K": {"pure": 33.0, "with_defects": 22.7}, "with boundaries that limit free paths to 100 nm, at 300 K": {"pure": 98.2, "with_defects": 43.6}, "with boundaries that limit free paths to 1000 nm, at 300 K": {"pure": 251, "with_defects": 65.5}}, "below_which_half_of_the_heat_is_carried_by_relaxation_times_at_300_K": {"frequency_THz": {"pure": 5.1}, "free_path_nm": {"pure": 820}}, "mean_scattering_rates_of_phonons_at_300_K_per_ns": {"2 THz": {"by_the_defects": 3.9, "by_their_mass_alone": 1.2, "by_their_bonds_alone": 0.63, "in_the_pure_crystal": 1.8}, "3 THz": {"by_the_defects": 630, "by_their_mass_alone": 9.6, "by_their_bonds_alone": 3.6, "in_the_pure_crystal": 6.0}, "4 THz": {"by_the_defects": 160, "by_their_mass_alone": 66, "by_their_bonds_alone": 14, "in_the_pure_crystal": 5.9}, "6 THz": {"by_the_defects": 130, "by_their_mass_alone": 320, "by_their_bonds_alone": 310, "in_the_pure_crystal": 20}, "8 THz": {"by_the_defects": 200, "by_their_mass_alone": 81, "by_their_bonds_alone": 220, "in_the_pure_crystal": 30}, "12 THz": {"by_the_defects": 150, "by_their_mass_alone": 74, "by_their_bonds_alone": 140, "in_the_pure_crystal": 91}}}, "lowest_resonance": {"frequency_THz": 3.0}, "the_guest's_neighbours": [{"to": "1 Si", "distance_Å": 2.27, "stretching_constant_eV_per_Å2": 17.5}, {"to": "3 Si", "distance_Å": 2.32, "stretching_constant_eV_per_Å2": 12.9}], "C's_neighbours_in_the_pure_crystal": [{"to": "3 Si", "distance_Å": 1.88, "stretching_constant_eV_per_Å2": 10.8}, {"to": "1 Si", "distance_Å": 1.89, "stretching_constant_eV_per_Å2": 10.1}], "principal_stiffnesses_against_moving_that_atom_alone_eV_per_Å2": {"In": [16.4, 16.5, 24.6], "C in the pure crystal": [25.8, 26.3, 26.3]}}, "PBEsol": {"mean_conductivity_at_300_K_without_free_carriers_W_per_m_K": {"pure": 415, "1e17 per cm³": 410, "1e18 per cm³": 384, "1e19 per cm³": 274, "1e20 per cm³": 108, "1e21 per cm³": 30.8}, "defects_per_cm3_that_lower_it_by": {"a tenth": 1.5e+18, "half": 2.4e+19}, "with_1e20_defects_per_cm3": {"fall_at_300_K_percent": 74, "added_thermal_resistivity_at_300_K_m_K_per_kW": 6.8, "conductivity_at_300_K_with_part_of_the_scattering_W_per_m_K": {"the change of mass alone": 143, "the change of the bonds alone": 158}, "other_conductivities_W_per_m_K": {"across c, at 300 K": {"pure": 440, "with_defects": 111}, "along c, at 300 K": {"pure": 363, "with_defects": 103}, "at 200 K": {"pure": 888, "with_defects": 150}, "at 400 K": {"pure": 262, "with_defects": 88.8}, "at 600 K": {"pure": 151, "with_defects": 67.6}, "with boundaries that limit free paths to 20 nm, at 300 K": {"pure": 31.6, "with_defects": 21.9}, "with boundaries that limit free paths to 100 nm, at 300 K": {"pure": 92.0, "with_defects": 41.7}, "with boundaries that limit free paths to 1000 nm, at 300 K": {"pure": 230, "with_defects": 62.4}}, "below_which_half_of_the_heat_is_carried_by_relaxation_times_at_300_K": {"frequency_THz": {"pure": 4.9}, "free_path_nm": {"pure": 850}}, "mean_scattering_rates_of_phonons_at_300_K_per_ns": {"2 THz": {"by_the_defects": 6.1, "by_their_mass_alone": 1.5, "by_their_bonds_alone": 0.82, "in_the_pure_crystal": 2.2}, "3 THz": {"by_the_defects": 560, "by_their_mass_alone": 12, "by_their_bonds_alone": 4.8, "in_the_pure_crystal": 6.0}, "4 THz": {"by_the_defects": 66, "by_their_mass_alone": 95, "by_their_bonds_alone": 22, "in_the_pure_crystal": 5.8}, "6 THz": {"by_the_defects": 150, "by_their_mass_alone": 230, "by_their_bonds_alone": 290, "in_the_pure_crystal": 23}, "8 THz": {"by_the_defects": 190, "by_their_mass_alone": 71, "by_their_bonds_alone": 190, "in_the_pure_crystal": 35}, "12 THz": {"by_the_defects": 160, "by_their_mass_alone": 82, "by_their_bonds_alone": 140, "in_the_pure_crystal": 100}}}, "lowest_resonance": {"frequency_THz": 2.8}, "the_guest's_neighbours": [{"to": "1 Si", "distance_Å": 2.29, "stretching_constant_eV_per_Å2": 15.4}, {"to": "3 Si", "distance_Å": 2.34, "stretching_constant_eV_per_Å2": 11.9}], "C's_neighbours_in_the_pure_crystal": [{"to": "3 Si", "distance_Å": 1.88, "stretching_constant_eV_per_Å2": 10.4}, {"to": "1 Si", "distance_Å": 1.9, "stretching_constant_eV_per_Å2": 9.7}], "principal_stiffnesses_against_moving_that_atom_alone_eV_per_Å2": {"In": [15.0, 15.4, 21.6], "C in the pure crystal": [23.9, 24.5, 24.5]}}}, "agreement": "At 300 K, 1e20 of these defects per cm³ lower the mean conductivity by 73% in r²SCAN, 74% in HSE06 and 74% in PBEsol. So the methods agree closely on the added resistivity, whose largest value is 1.08 times the smallest. Beside that of the C that it replaces, the guest's mean stiffness is 24% lower in r²SCAN, 27% lower in HSE06 and 29% lower in PBEsol. In every method the changes of mass and of the bonds scatter about equally. The lowest resonance is at 3.1 THz in r²SCAN, 3.0 THz in HSE06 and 2.8 THz in PBEsol.", "structure": {"host": {"cell_in_Å": {"r²SCAN": {"a": 3.076, "c": 10.071}, "HSE06": {"a": 3.069, "c": 10.048}, "PBEsol": {"a": 3.079, "c": 10.08}}, "sites_in_r²SCAN": [["Si", "2a", 0.0, 0.0, 0.0], ["Si", "2b", 0.3333, 0.6667, 0.25], ["C", "2a", 0.0, 0.0, 0.1874], ["C", "2b", 0.3333, 0.6667, 0.4381]], "starting_structure": "a calculated one from the Alexandria database"}, "the_guest's_place_in_r²SCAN_as_fractions_of_the_cell": [0.333, 0.667, 0.431], "nearby_atoms_in_r²SCAN_in_Å_from_the_guest_with_x_along_a_and_y_in_the_plane_of_a_and_b": [["In", 0.0, 0.0, 0.0], ["Si", 0.0, 0.0, -2.28], ["Si", 0.0, -2.16, 0.88], ["Si", -1.87, 1.08, 0.88], ["Si", 1.86, 1.08, 0.89], ["C", -3.13, 0.0, 0.07], ["C", -1.56, -2.71, 0.07], ["C", -1.57, 2.72, 0.07], ["C", 1.57, -2.71, 0.07], ["C", 3.14, 0.0, 0.07], ["C", 1.57, 2.72, 0.07], ["C", 0.0, -1.85, -2.58], ["C", -1.6, 0.92, -2.58], ["C", 1.6, 0.92, -2.57], ["C", 0.0, -1.83, 2.69], ["C", -1.58, 0.91, 2.69], ["C", 1.58, 0.91, 2.7]]}, "notes": {"on all the methods": ["These values are for this defect alone, spread at random, with no clusters or precipitates. The higher concentrations may be far more than the crystal can dissolve.", "A charged defect comes with free carriers or with other defects that balance its charge, and their own scattering is left out, as is any heat that carriers conduct. For a shallow dopant, the free carriers can scatter more than the dopant does.", "The charge's pull on the ions is included only within the supercell. In 16 tests in r²SCAN, carrying it on to 11 Å by Coulomb's law typically raised the added resistivity by about 10% (from −4 to +21%), so it's probably a little low here, unless other charges screen that pull. The rates at the lowest frequencies typically rose by half, and at most nearly threefold, while some others fell. In 56 more tests it moved the lowest resonance by over 10% in about a tenth, and at most by a factor of two.", "Scattering by the defect's spin, or by its hopping between equivalent distortions, is left out.", "In r²SCAN the defect has less symmetry in the small supercell than in the large one. So where HSE06 and PBEsol split neighbours or stiffnesses that are alike in r²SCAN, that's probably their small supercell's doing.", "Spin–orbit coupling is left out.", "In r²SCAN, the added resistivity at 1e20 per cm³ changes by 4.9% without the finest mesh of wavevectors, by relaxation times.", "In the small supercell, one k-point leaves a force of up to 0.24 eV/Å in r²SCAN on the structure that was relaxed with several. So the defect feels its periodic images strongly there, and the other methods' differences from r²SCAN are less sure.", "The pure crystal's own force constants and scattering rates were calculated once beforehand, in 392 core-hours, which the runs below leave out.", "VASP prints its BRMIX warning once in a charged cell's first, rough run, since that starts from neutral atoms' density. That one is harmless."], "on PBEsol": ["Its highest filled level lies only 0.38 eV below the lowest empty one of that spin. The force constants are sensitive to that gap, and phonons may also scatter by exciting the electrons, which is left out."]}, "run_times": ["r²SCAN relaxation in VASP, 3 runs (72 to 256 atoms): 633 to 2,410 s each on 32 vCPUs (AMD EPYC, Intel Xeon).", "r²SCAN relaxation in VASP (72 atoms): 135 s on 16 vCPUs (AMD EPYC).", "r²SCAN force constants in VASP, 3 runs (72 atoms): 376 to 2,474 s each on 16 vCPUs (AMD EPYC).", "the change in the force constants, and the supercell's stability, 4 runs: 2 to 3 s each on 4 vCPUs (AMD EPYC, Intel Xeon).", "r²SCAN force constants in VASP, 6 runs (256 atoms): 2,629 to 4,506 s each on 32 vCPUs (AMD EPYC, Intel Xeon).", "the T-matrix, and the Boltzmann equation in phono3py, 3 runs: 267 to 375 s each on 16 vCPUs (AMD EPYC, Intel Xeon).", "the scattering's phase shifts, for any resonances, 3 runs: 60 to 90 s each on 16 vCPUs (AMD EPYC).", "HSE06 relaxation in VASP (72 atoms): 629 s on 16 vCPUs (AMD EPYC).", "HSE06 single point, with the orbitals' phases, in VASP (72 atoms): 281 s on 16 vCPUs (Intel Xeon).", "HSE06 force constants in VASP, 6 runs (72 atoms): 1,034 to 2,881 s each on 16 vCPUs (AMD EPYC, Intel Xeon).", "PBEsol relaxation in VASP (72 atoms): 162 s on 16 vCPUs (AMD EPYC).", "PBEsol force constants in VASP (72 atoms): 1,373 s on 16 vCPUs (Intel Xeon)."]}